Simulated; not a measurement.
{"formula": "Hg2NiPoO6", "space_group": "R-3", "property": "magnetic ground state among collinear orders", "method": {"name": "r²SCAN+U (U = 2.4 eV on Ni)", "program": "dft", "known_error": "On oxides and halides with a U in our tests, it told rightly whether a magnet has a net moment or is an antiferromagnet in 158 of 184, missed measured ordered moments by 0.3 μB on average, and gave an order to 10 of 11 that really have none."}, "notes": ["The moments are spins alone, and a site's is that within a sphere whose radius is about 0.4 of its atom's shortest bond.", "The values with spin–orbit coupling rest on a further run, with no atom moved and the spins started along c. All the others leave it out.", "Nearly all the compounds of Po from which the hull is built are copies of like elements' compounds, so a missing competing phase is likelier than usual."], "caution": "Some of these results are doubtful; see the notes after them.", "values": {"magnetic_order": "antiferromagnetic", "kind_of_order_is_decided_in_this_method": true, "net_moment_μB_per_formula_unit": 0.0, "site_moments_μB": {"Ni": [1.67, -1.67]}, "with_spin_orbit": {"sizes_of_spin_moments_μB": {"Ni": 1.66}}, "without_it_on_the_same_k_points": {"sizes_of_spin_moments_μB": {"Ni": 1.67}}, "list_of_orders": [{"order": "the ground state's order (spins opposed in 2/3 of the Ni–Ni pairs at 5.59 Å and 2/3 at 5.66 Å)", "energy_meV_per_magnetic_atom": -23}, {"order": "spins opposed in none of the Ni–Ni pairs at 5.59 Å and all at 5.66 Å", "energy_meV_per_magnetic_atom": -15.0}, {"order": "spins opposed in 2/3 of the Ni–Ni pairs at 5.59 Å and 1/3 at 5.66 Å", "energy_meV_per_magnetic_atom": -9.2}, {"order": "parallel spins", "energy_meV_per_magnetic_atom": 0}]}, "structure": {"cell": {"a": 5.591, "c": 13.941}, "sites": [["Hg", "6c", 0, 0, 0.2506], ["Ni", "3a", 0, 0, 0], ["Po", "3b", 0, 0, 0.5], ["O", "18f", 0.0019, 0.3967, 0.2508]], "relaxed_in": "r²SCAN+U (U = 2.4 eV on Ni)", "starting_structure": "a guess, made by putting other elements into another crystal's structure, with its cell estimated from like compounds, by learned potentials and a fit to DFT's volumes"}, "ground_state": {"method": "r²SCAN+U", "program": "dft", "energy_above_hull_meV_per_atom": 75}, "notes_on_the_results": {"notes": ["By their coarse meshes of k-points, the list's energies can be several meV off.", "Spins are opposed in 2/3 of the Ni–Ni pairs at 5.59 Å and in 2/3 at 5.66 Å. The spins form alternating (012) layers, 4.0 Å apart.", "This is the lowest state found from five collinear starts. The list's distances and energies, per Ni, are from rougher runs with fewer k-points, on the structure relaxed from parallel spins. With the two compared states relaxed and with the full k-points, this state lies 24 meV per Ni below parallel spins. The list leaves out the state without moments, which lies at +1647.", "In its magnetic order, a distortion shifts atoms by up to 0.01 Å, which is averaged out in the structure that is given.", "The electrons with a U may settle in several states, and this is the lowest that a search found in this cell.", "The crystal comes out as a metal with its U, which suits insulators: a U favours moments, and an order of charges or orbitals that would open a gap can be missed."]}}